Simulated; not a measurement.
{"formula": "Cs2SrTa6Cl18", "space_group": "R-3", "property": "electric field gradients and quadrupole couplings", "method": {"name": "r²SCAN+rVV10", "program": "dft", "known_error": "In our tests on 74 crystals, 83 quadrupole couplings of various elements lay typically 10% from the measured ones, and within 25% four times in five, though small ones can be far off."}, "notes": ["The gradients are for atoms at rest. Vzz is the tensor's principal value of largest size. A coupling is the size of eQVzz/h, for the isotope's tabulated quadrupole moment Q (Stone, IAEA, INDC(NDS)-0833, 2021). A site's number counts its element's sites in the structure's order.", "Spin–orbit coupling is left out, which can move the gradients at and beside Ta. In our tests it moved some heavy elements' by next to nothing, and Bi's in Bi₂Se₃ by over half.", "The remaining notes are on the crystal's structure and ground state.", "The gap of a halide in r²SCAN+rVV10 is typically 25 to 35% too narrow, by our tests.", "With spin–orbit coupling a gap in r²SCAN+rVV10 is usually too narrow, so it needn't be nearer the real one than the gap without."], "caution": "Some of these results are doubtful; see the notes after them.", "structure": {"cell": {"a": 9.443, "c": 26.119}, "sites": [["Cs", "6c", 0, 0, 0.2768], ["Sr", "3a", 0, 0, 0], ["Ta", "18f", 0.0345, 0.1908, 0.5448], ["Cl", "18f", 0.0261, 0.2609, 0.9361], ["Cl", "18f", 0.0409, 0.2286, 0.3924], ["Cl", "18f", 0.0626, 0.2528, 0.166]], "relaxed_in": "r²SCAN+rVV10", "starting_structure": "a guess, made by putting other elements into another crystal's structure, and relaxing or resizing it with learned potentials"}, "values": {"sites": {"Cs": {"Vzz_1e21_V_per_m2": 2.82, "asymmetry": 0.0, "isotope": "133Cs", "quadrupole_coupling_size_MHz": 0.234, "highest_NQR_line_MHz": 0.05}, "Sr": {"Vzz_1e21_V_per_m2": -0.85, "asymmetry": 0.0, "isotope": "87Sr", "quadrupole_coupling_size_MHz": 6.28, "highest_NQR_line_MHz": 1.05}, "Ta": {"Vzz_1e21_V_per_m2": -20.5, "asymmetry": 0.01, "isotope": "181Ta", "quadrupole_coupling_size_MHz": 1573, "highest_NQR_line_MHz": 337}, "Cl1": {"Vzz_1e21_V_per_m2": 10.6, "asymmetry": 0.27, "Vzz_axis": "towards a neighbouring Ta", "isotope": "35Cl", "quadrupole_coupling_size_MHz": 20.9, "highest_NQR_line_MHz": 10.6}, "Cl2": {"Vzz_1e21_V_per_m2": -8.27, "asymmetry": 0.9, "Vzz_axis": "at 89° to its shortest bond (to Ta)", "isotope": "35Cl", "quadrupole_coupling_size_MHz": 16.3, "highest_NQR_line_MHz": 9.19}, "Cl3": {"Vzz_1e21_V_per_m2": -9.07, "asymmetry": 0.79, "Vzz_axis": "at 88° to its shortest bond (to Ta)", "isotope": "35Cl", "quadrupole_coupling_size_MHz": 17.9, "highest_NQR_line_MHz": 9.85}}}, "ground_state": {"method": "r²SCAN+rVV10", "program": "dft", "energy_above_hull_meV_per_atom": 0, "magnetic_order": "none"}, "notes_on_the_results": {"notes": ["By Löwdin's projections, Cl1's p orbital along the axis of Vzz holds 1.73 electrons, and the two across it 1.89 each on average; Cl2's p orbital along the axis of Vzz holds 1.86 electrons, and the two across it 1.72 each on average; Cl3's p orbital along the axis of Vzz holds 1.87 electrons, and the two across it 1.71 each on average. These counts move charge from anions to cations, so they compare only between sites with like neighbours, and to about 0.03 electron. In our tests an imbalance of under 0.2 electron followed the gradient poorly.", "Where the asymmetry is near 1, Vzz's sign and axis say little."]}, "run_times": {"this_property": ["r²SCAN+rVV10 single point with electric field gradients (27 atoms, 4×4×4 k-mesh): 19 s on 16 vCPUs (Intel Xeon).", "r²SCAN+rVV10 single point (27 atoms, 4×4×4 k-mesh): 23 s on 16 vCPUs (Intel Xeon).", "Together these used 11 vCPU-minutes."]}}